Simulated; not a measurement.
{"formula": "Bi3MnO7", "space_group": "Pm", "property": "band gap", "method": {"name": "HSE06, without phonons or spin–orbit coupling, but for the values that name the coupling", "program": "dft", "known_error": "In our tests on 44 magnetic insulators of 3d metals, HSE06 missed the measured gap, mostly an edge of absorption, by 0.7 eV on average, and was usually too wide."}, "notes": ["Whether the gap is direct is judged in the zone of the magnetic cell, which is twice as large as the crystal's primitive cell and folds its bands.", "That is with the moments along c, and is only an estimate, since a magnet's band edges may be other states in the two methods.", "The remaining notes are on the crystal's structure and ground state.", "r²SCAN+U can choose the wrong magnetic order, or give one to a crystal that really has none."], "caution": "The crystal's structure or ground state is in some doubt; see the notes after the results.", "structure": {"cell": {"a": 6.487, "b": 7.452, "c": 6.576, "beta": 106.5}, "sites": [["Bi", "1a", 0, 0, 0], ["Bi", "1a", 0.4125, 0, 0.5178], ["Bi", "1b", 0.4147, 0.5, 0.5872], ["Bi", "1b", 0.923, 0.5, 0.014], ["Bi", "2c", 0.8635, 0.2435, 0.4503], ["Mn", "2c", 0.4406, 0.2568, 0.0296], ["O", "1a", 0.0234, 0, 0.3417], ["O", "1a", 0.3844, 0, 0.0758], ["O", "1a", 0.768, 0, 0.6178], ["O", "1b", 0.0367, 0.5, 0.3376], ["O", "1b", 0.4772, 0.5, 0.9599], ["O", "1b", 0.7731, 0.5, 0.694], ["O", "2c", 0.1381, 0.2891, 0.9887], ["O", "2c", 0.3916, 0.2173, 0.7351], ["O", "2c", 0.5145, 0.2882, 0.3333], ["O", "2c", 0.7539, 0.2448, 0.0814]], "relaxed_in": "r²SCAN+U (U = 1.7 eV on Mn)", "starting_structure": "a calculated one from the Alexandria database"}, "values": {"band_gap_eV": 1.23, "gap_type": "direct", "least_direct_gap_eV": 1.23, "band_gap_with_spin_orbit_eV": 1.23, "sizes_of_the_largest_moments_within_atomic_spheres_μB": {"Mn": 2.67}}, "ground_state": {"method": "r²SCAN+U", "program": "dft", "energy_above_hull_meV_per_atom": 54, "band_gap_eV": 0.61, "band_gap_with_spin_orbit_eV": 0.61, "magnetic_order": "antiferromagnetic"}, "notes_on_the_results": {"notes": ["Spin–orbit coupling doesn't change the gap in r²SCAN+U on this structure, and so is taken not to change HSE06's.", "The coupling changes the ground state's gap, and its direct gaps on average, by so little that the bands are taken not to be inverted by it.", "The remaining notes are on the crystal's structure and ground state.", "The crystal's relaxation began in space group C222_1 with 22 atoms in the primitive cell, and didn't keep that symmetry.", "Against the structure on which the magnetic orders were first compared, the lowest one's relaxation strains the crystal by up to 1.9% and shifts atoms by up to 0.87 Å.", "The ground state's band edges weren't searched for again with spin–orbit coupling, so its gap with that may be too wide."]}, "run_times": {"this_property": ["HSE06 single point with band energies (44 atoms, 18 k-points, bands at 7 k-points, spin-polarised): 4.6 min on 32 vCPUs (AMD EPYC)."]}}